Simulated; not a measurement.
{"formula": "FeNF2", "space_group": "C2/m", "property": "electric field gradients and quadrupole couplings", "method": {"name": "r²SCAN+U+rVV10 (U = 2.5 eV on Fe)", "program": "dft", "known_error": "In our tests on 74 crystals, none a known magnet or with a U, 83 quadrupole couplings lay typically 10% from the measured ones, but small ones can be far off, and in four salts with nearly degenerate d orbitals Fe's Mössbauer splittings were mostly 1.6 to 3 times too large."}, "notes": ["The gradients are for atoms at rest. Vzz is the tensor's principal value of largest size. A coupling is the size of eQVzz/h, for the isotope's tabulated quadrupole moment Q (Stone, IAEA, INDC(NDS)-0833, 2021). A site's number counts its element's sites in the structure's order.", "The gradients are those of the magnetic state, whose order, uneven filling of the orbitals or slight distortion can give a site a gradient or an asymmetry that the structure's symmetry forbids. Where it makes a site's atoms differ, the largest is given. An NQR line leaves out the hyperfine field of that order, which would split it.", "The remaining notes are on the crystal's structure and ground state.", "In our tests on five chlorides and bromides, the gap in r²SCAN with a U was up to 1.5 eV too narrow. We have tested no fluoride, whose gap may be several eV too narrow.", "r²SCAN+U+rVV10 can choose the wrong magnetic order, or give one to a crystal that really has none."], "caution": "The crystal's structure or ground state is in some doubt; see the notes after the results.", "values": {"sites": {"Fe": {"Vzz_1e21_V_per_m2": 15.7, "asymmetry": 0.35}, "N": {"Vzz_1e21_V_per_m2": -11.5, "asymmetry": 0.01, "Vzz_axis": "towards a neighbouring N", "isotope": "14N", "quadrupole_coupling_size_MHz": 5.67, "highest_NQR_line_MHz": 4.26}, "F1": {"Vzz_1e21_V_per_m2": -4.25, "asymmetry": 0.33}, "F2": {"Vzz_1e21_V_per_m2": -4.42, "asymmetry": 0.34}}}, "structure": {"cell": {"a": 14.122, "b": 3.335, "c": 5.456, "beta": 91.78}, "sites": [["Fe", "4i", 0.2478, 0, 0.2506], ["N", "4i", 0.0101, 0, 0.0976], ["F", "4i", 0.1842, 0, 0.5742], ["F", "4i", 0.3163, 0, 0.9323]], "relaxed_in": "r²SCAN+U+rVV10 (U = 2.5 eV on Fe)", "starting_structure": "a calculated one from the Alexandria database"}, "ground_state": {"method": "r²SCAN+U+rVV10", "program": "dft", "energy_above_hull_meV_per_atom": 99, "magnetic_order": "ferromagnetic", "kind_of_order_is_decided_in_this_method": false}, "notes_on_the_results": {"notes": ["By Löwdin's projections, N's p orbital along the axis of Vzz holds 1.35 electrons, and the two across it 0.99 each on average. These counts move charge from anions to cations, so they compare only between sites with like neighbours, and to about 0.03 electron. In our tests such counts followed large changes of a gradient, but not always those of about 10%.", "The remaining notes are on the crystal's structure and ground state.", "The crystal's relaxation moved far from the starting structure.", "The crystal's relaxation began in space group P-1 with 8 atoms in the primitive cell, and ended within 0.03 Å of the higher symmetry of space group C2/m.", "The magnetic order is undecided, since the lowest states are too close to rank with confidence.", "The electrons with a U may settle in several states, and this is the lowest that a search found in this cell."]}, "run_times": {"this_property": ["r²SCAN+U+rVV10 single point with electric field gradients (8 atoms, 384 k-points, spin-polarised): 36 s on 16 vCPUs (AMD EPYC).", "r²SCAN+U+rVV10 single point (8 atoms, 384 k-points, spin-polarised): 42 s on 16 vCPUs (AMD EPYC).", "Together these used 21 vCPU-minutes."]}}